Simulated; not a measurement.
{"formula": "YVO4", "space_group": "I4_1/a", "property": "refractive index and optical absorption", "method": {"name": "r²SCAN by independent particles, moved to HSE06's gap, without excitons, local fields, phonons or spin–orbit coupling", "program": "dft", "known_error": "In our tests on 54 crystals with direct gaps over 1.2 eV, it missed the refractive index measured below the gap by 3% on average, while Abbe numbers were about a quarter too high, and absorption near the edge was often only half the measured."}, "notes": ["The onsets share the error of HSE06's gap. In our tests on 35 oxides of early transition metals to which it gave over 4 eV, HSE06's gap was always wider than the measured one, mostly an edge of absorption, by 1.0 eV on average.", "The remaining notes are on the crystal's structure and ground state.", "A real form can lie above another if it is made at high pressure or temperature. DFT can also misrank two forms, as r²SCAN puts rutile above anatase, and hcp Co above bcc.", "In our tests on thirteen oxides of pentavalent V, the gap in r²SCAN was from 13% narrower than the measured one to 30% wider, and more often wider."], "structure": {"origin_choice": 2, "cell": {"a": 5.028, "c": 11.203}, "sites": [["Y", "4a", 0, 0.25, 0.125], ["V", "4b", 0, 0.25, 0.625], ["O", "16f", 0.1446, 0.0034, 0.2946]], "relaxed_in": "r²SCAN", "starting_structure": "a calculated one from the Open Quantum Materials Database"}, "values": {"refractive_index_at_long_wavelengths": 2.16, "electronic_permittivity": 4.65, "refractive_index_at_589_nm": 2.22, "refractive_index_at_589_nm_by_polarisation": {"across c": 2.26, "along c": 2.14}, "birefringence_at_long_wavelengths": 0.112, "birefringence_at_589_nm": 0.125, "abbe_number": 25, "onset_of_direct_absorption_at_1_per_μm_eV": 4.52, "onset_above_band_gap_eV": 0.12, "onset_of_direct_absorption_at_10_per_μm_eV": 4.8, "direct_absorption_at_589_nm_per_μm": 0, "efficiency_of_an_ideal_solar_cell_0.5_μm_thick_by_direct_absorption_percent": 0.0}, "measured": ["Measured on YVO4 (tetragonal, I41/amd): refractive index 2.1 (single crystal, average index).", "Measured on YVO4 (I41/amd): refractive index 1.9498 (single crystal, at 1341.4 nm, in the basal plane).", "Measured on YVO4 (tetragonal, I41/amd): refractive index 2.168 (single crystal, at 1060 nm, along c).", "Measured on YVO4 (I41/amd): refractive index 1.96 (single crystal, in the basal plane, typical value).", "Measured on YVO4 (tetragonal, I41/amd): refractive index 2.17 (at 1064 nm, along c).", "Measured on YVO4 (I41/amd): refractive index 1.9447 (single crystal, at 1550 nm, in the basal plane).", "Measured on YVO4 (zircon, I41/amd): refractive index 2.1554 (single crystal, at 1300 nm, along c).", "Measured on YVO4 (I41/amd): size of the birefringence 0.2268 (single crystal, at 589 nm, positive uniaxial).", "Measured on YVO4 (I41/amd): size of the birefringence 0.2225 (single crystal, at 633 nm, 298 K)."], "ground_state": {"method": "r²SCAN", "program": "dft", "energy_above_hull_meV_per_atom": 23, "magnetic_order": "none"}, "notes_on_the_results": {"notes": ["Every transition is moved up by 1.23 eV, which makes the least direct gap 4.40 eV, as in HSE06. That is also its band gap.", "The transition across r²SCAN's least direct gap, at Γ, is forbidden or nearly so: its Kane energy 2|p|²/m is under 0.01 eV. The first transition at that point whose mean Kane energy is 1 eV or more lies 0.54 eV higher.", "Some polarisation reaches 1 per μm at 4.49 eV, and at 4.64 eV all of them do, a spread of 0.15 eV. By axis, it is first reached at 4.49 eV across c and 4.64 eV along c.", "Up to 11 eV, the mean ε₂, smoothed, has peaks of 5.7 at 5.4 eV, 4.8 at 6.6 eV, 7.5 at 8.3 eV and 4.1 at 10.5 eV.", "The remaining notes are on the crystal's structure and ground state.", "The crystal's relaxation began in space group C2/c with 12 atoms in the primitive cell, and ended within 0.03 Å of the higher symmetry of space group I4_1/a.", "The crystal lies 23 meV per atom above another structure of this formula, a measured one (COD 9009764) in space group I4_1/amd."]}, "run_times": {"this_property": ["HSE06 single point with band energies (12 atoms, 32 k-points, bands at 2 k-points): 18 s on 16 vCPUs (AMD EPYC).", "r²SCAN single point with independent-particle optics, 2 runs (12 atoms, 128 k-points): 6 s (1 k-point for the optics, 39 empty bands) and 5.0 min (53 empty bands) on 4 vCPUs.", "Together these used 25 vCPU-minutes."]}}